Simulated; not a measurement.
{"material": "amorphous Ge₉As₅In₅Se₈₁", "nominal_atomic_percent": {"As": 5.0, "Ge": 9.0, "In": 5.0, "Se": 81.0}, "how_its_cells_were_made": "A learned potential (a NEP) cooled 6 melts of about 100 atoms (starting temperature 1200 K) at 0.7 K/ps, under 0.3 GPa, and another, PET-MAD, annealed them. VASP, in r²SCAN+rVV10 without spin, then relaxed each glass's atoms and volume at 0 K. The melts were cooled under a load, which was chosen to bring six trial glasses near their measured densities. So fast a quench leaves more disorder than a real glass has, and the composition may really crystallise or unmix.", "cell": "Number 3 of 6. One cell's values scatter about the glass's.", "atoms_in_the_cell": {"As": 5, "Ge": 9, "In": 5, "Se": 81}, "structure": {"method": "A learned potential's quench, last relaxed in r²SCAN+rVV10 by our DFT code.", "cubic_cell_side_angstrom": 14.417, "positions_angstrom": {"As": [[2.5, 9.71, 5.87], [2.39, 4.16, 1.13], [2.95, 11.82, 10.59], [8.53, 5.91, 9.06], [7.64, 10.25, 5.68]], "Ge": [[10.42, 3.18, 10.76], [2.64, 4.03, 7.22], [1.1, 12.32, 3.22], [7.58, 10.39, 12.39], [2.79, 4.61, 10.67], [5.73, 13.28, 11.12], [0.75, 2.32, 12.9], [1.7, 8.0, 11.21], [8.02, 13.59, 5.06]], "In": [[6.79, 5.72, 5.08], [2.19, 1.56, 3.8], [10.38, 6.24, 5.87], [4.52, 12.86, 4.34], [9.71, 5.32, 2.19]], "Se": [[7.37, 3.68, 1.85], [8.83, 0.99, 14.09], [5.8, 3.82, 3.55], [12.1, 0.21, 8.56], [10.36, 13.82, 4.51], [12.85, 2.71, 2.04], [11.66, 3.91, 8.87], [10.47, 12.52, 2.49], [6.02, 1.13, 11.84], [3.07, 1.72, 0.96], [8.74, 7.08, 3.93], [10.05, 3.26, 4.03], [7.49, 1.35, 5.86], [3.1, 8.47, 9.33], [3.17, 5.49, 5.4], [10.98, 10.19, 11.77], [2.86, 6.27, 12.35], [9.72, 9.21, 8.58], [9.12, 8.7, 11.78], [13.83, 7.52, 10.64], [0.39, 4.25, 14.19], [12.96, 7.23, 12.79], [12.85, 5.85, 5.16], [9.14, 1.64, 1.98], [1.67, 7.64, 1.53], [12.11, 8.01, 2.18], [3.05, 8.89, 0.01], [0.14, 0.02, 3.54], [13.16, 8.03, 4.43], [4.51, 10.98, 6.15], [12.2, 10.98, 2.9], [6.88, 12.83, 3.18], [11.16, 12.45, 8.62], [5.32, 7.33, 2.07], [4.3, 12.22, 12.66], [6.55, 0.41, 14.0], [1.21, 0.61, 0.06], [10.95, 6.15, 9.13], [13.11, 11.19, 8.75], [4.97, 4.56, 9.72], [12.25, 9.38, 13.54], [1.55, 9.75, 12.88], [13.46, 14.3, 6.63], [14.08, 11.37, 1.55], [4.89, 6.87, 6.37], [7.65, 8.72, 7.57], [1.71, 10.02, 8.2], [8.55, 4.63, 6.95], [4.51, 2.87, 8.13], [9.35, 5.8, 14.06], [1.07, 0.57, 7.48], [4.21, 0.86, 5.19], [7.62, 12.25, 6.98], [8.27, 9.5, 1.43], [1.02, 13.3, 10.76], [4.36, 13.22, 9.2], [8.19, 11.38, 0.03], [9.87, 0.84, 10.7], [1.28, 5.02, 8.9], [6.51, 7.05, 11.92], [13.91, 11.53, 10.95], [13.1, 1.68, 11.93], [9.64, 1.19, 6.94], [11.12, 8.81, 6.66], [12.26, 5.75, 1.69], [10.1, 10.31, 5.18], [8.31, 4.24, 10.73], [6.98, 5.74, 13.83], [0.78, 11.34, 5.38], [3.32, 7.82, 3.21], [0.97, 2.62, 6.24], [8.34, 0.93, 8.95], [11.52, 0.99, 1.3], [1.29, 4.01, 3.24], [3.18, 12.2, 2.22], [11.64, 3.4, 12.8], [2.65, 2.38, 11.51], [7.81, 12.16, 10.81], [12.27, 2.63, 4.36], [6.18, 9.57, 2.48], [5.53, 9.18, 12.4]]}}, "density": {"method": "The volume that VASP's r²SCAN+rVV10 gave after the learned potential's quench.", "known_error": "It was about 4% under the measured density in 32 chalcogenide glasses and films.", "g_per_cm3": 4.43}, "thermal_conductivity": {"method": "Calculated by the harmonic theory of Allen and Feldman, in r²SCAN+rVV10 without spin, by our plane-wave PAW DFT code. That relaxed the cell's atoms again at its volume, to 0.003 eV/Å, and found its force constants by perturbation theory, at 300 eV and Γ. They were interpolated to 4×4×4 wavevectors. The long-ranged forces of the Born charges are left out in this cell, where the filled and empty levels at that k-point, which may be a defect's, lie within 0.5 eV, and the levels there are smeared by 0.05 eV. A mode's diffusivity sums its couplings to the others by the heat flux, and we gave that sum's delta function a Gaussian's standard deviation of 0.37 meV, which is four spacings of the lower half of the modes. The modes have Bose–Einstein statistics, and the structure is frozen at every temperature. Anharmonicity, the long free paths of sound waves, any electrons' heat and a film's interfaces are left out.", "known_error": "It usually reads low, and it failed its check on changes. For about 35 chalcogenide glasses and films at room temperature, it gave a median of about 0.75 of the measured value, and 0.6 to 1.15 for eight in ten. Most bulk selenides read about 0.7, as did Ge₂Sb₂Te₅, the best-measured film, while one laboratory's films and two Te-rich glasses mostly read high. It followed the changes among bulk Ge–Ga–Se glasses, but among like tellurides it did worse than assuming none. Other temperatures are unchecked, and many such glasses soften or crystallise below 600 K.", "cautions": ["Some of these results are doubtful; see the notes after them."], "at_300_k_w_per_m_k": 0.132, "along_x_y_and_z_at_300_k_w_per_m_k": [0.134, 0.125, 0.138], "by_temperature_w_per_m_k": {"100 K": 0.123, "150 K": 0.128, "200 K": 0.131, "250 K": 0.132, "300 K": 0.132, "400 K": 0.133, "500 K": 0.133, "600 K": 0.134}, "notes_on_the_results": {"cautions": ["In this cell, some interpolated modes away from Γ are imaginary, and are left out."]}}, "run_times": ["r²SCAN+rVV10 relaxation, perturbation theory and Allen–Feldman sums in our DFT code (100 atoms): 983 s on 16 vCPUs (AMD EPYC)."]}